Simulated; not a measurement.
{"formula": "TmCu4Al8", "space_group": "I4/mmm", "property": "Bader charges", "method": {"name": "r²SCAN, with Bader's analysis of the density", "program": "our DFT code", "known_error": "In our tests on ten compounds of lanthanides with 4f in the core, our DFT code's charge on the lanthanide was 0.03 to 0.08 e higher than VASP's, and no other element's differed by more."}, "notes": ["Sites are numbered by element in the order of the structure's list, and are given only where an element's atoms differ by 0.05 e or more.", "A Bader charge is not an oxidation state: in a salt it's usually smaller, and in an alloy it also counts how the atoms share the space.", "Our own script averages the atoms' charges, and gives any maximum of the density on a bond between two like atoms of a non-metal or metalloid to those atoms.", "Electrons between the atoms, as in an electride, count as an atom's unless the density has a maximum there.", "The remaining notes are on the crystal's structure and ground state.", "Tm is calculated as trivalent, with its 4f electrons held in the core, so their moment and levels are left out. Its PAW file is pslibrary's, regenerated with an added f projector that was set by agreement with VASP."], "structure": {"cell": {"a": 8.72, "c": 5.073}, "sites": [["Tm", "2a", 0, 0, 0], ["Cu", "8f", 0.25, 0.25, 0.25], ["Al", "8i", 0.3478, 0, 0], ["Al", "8j", 0.2817, 0.5, 0]], "relaxed_in": "r²SCAN", "starting_structure": "a calculated one from the Materials Project"}, "values": {"mean_charges_e": {"Tm": 1.4, "Cu": -1.53, "Al": 0.59}, "charges_of_unlike_sites_e": {"Al1": 0.5, "Al2": 0.68}, "mean_basin_volumes_Å3": {"Tm": 16.0, "Cu": 18.5, "Al": 12.9}}, "ground_state": {"method": "r²SCAN", "program": "our DFT code", "energy_above_hull_meV_per_atom": 0, "magnetic_order_without_4f_moments": "none"}, "run_times": {"this_property": ["Our DFT code, r²SCAN single point with Bader charges (13 atoms, 500 k-points): 45 s on 4 vCPUs (AMD EPYC)."]}}